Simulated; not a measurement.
{"film": "amorphous In₂O₃", "guest": "Fe", "method": "Plane-wave PAW DFT in our DFT code, at Γ, in fixed periodic cells with one added atom of the guest. Many starts were proposed by a learned potential, and r²SCAN found every structure here, with a cutoff of 330 eV, coarse grids and a held total spin. Energies are single points at those structures, with a free spin and the program's search for lower electronic states, in r²SCAN, r²SCAN+rVV10 and PBEsol at 570 eV, and in HSE06 and DD-PBE0 at 510 eV. (The cutoffs are smooth, and the program's warnings quote their upper ends, 10% higher.) Another method may prefer another site, spin or path than r²SCAN's. DD-PBE0 is PBE0 with 1/ε∞ of exact exchange, here 0.23. A full shell with a wide gap was tested for a magnetic state only in r²SCAN. There is no spin–orbit coupling, and no thermal or zero-point term. A cell's highest filled and lowest empty Kohn–Sham levels are given where they lie at the guest, shifted for its images, which can put them outside the gap.", "cells": "The film is modelled by 6 periodic cells, with no surface, which were chosen from 8 for a low energy and a wide gap. First the learned potential PET-MAD-S 1.6 quenched them from the melt at a median rate of about 60 K/ps, with springs to keep hot anions from pairing. r²SCAN, in an earlier build of our DFT code, then aged each by keeping whichever of over 100 local disturbances lowered it, and r²SCAN+rVV10 relaxed it to zero stress. This record uses 2 of them.", "check_against_measurements": "We found no measured energy of solution or charge level to check these against. Ten ions' bonds in silica, two silicate glasses and As₂Se₃ were a mean of 3.7% from those in X-ray absorption, and mostly too long, which missed our mark of 3%. The measured ions have compensating charges nearby, which these lack, and six are in a glass of another composition.", "known_errors": "Cells scatter by a median 0.14 eV, and in 10 trials another seed's first search moved the stablest energy by a mean of 0.15 eV (each about 6% of a typical one), and at worst by 0.65 eV. In cells four times as large, 9 energies at charge +1 moved by a mean of 0.02 eV (about 1%), 16 at +2 by 0.10 eV (2%), and 10 at higher charges by 0.25 eV (5%), and at worst by 0.53 eV. About a tenth of charged sites have a potential that is centred away from the guest, and can be further off. VASP's r²SCAN, at the same structures, differed from 21 energies of solution by a mean of 0.04 eV (1.5%). A search twice as hard found a site over 0.1 eV lower for 16 of 81 charges, and ended that much higher for 3. Real films have rarer and deeper sites, and other defects, than a few small cells do, and their density may differ.", "film_alone": {"atoms_in_a_cell": {"In": 42, "O": 63}, "density_g_per_cm3": 7.13, "r²SCAN_permittivity_at_Γ_as_a_median_of_three_cells": {"static": 15.25, "optical": 4.4}, "gap_at_Γ_eV": {"r²SCAN": 1.14, "r²SCAN+rVV10": 1.1, "PBEsol": 0.56, "HSE06": 2.1, "DD-PBE0": 2.64}}, "definitions": "An energy of solution is that of moving one atom from its own crystal (ferromagnetic bcc Fe, relaxed in each semilocal method on a dense mesh), or from the vacuum, to the lowest site found in a cell. Any electrons go to or from the middle of that method's gap. A real contact sets another Fermi level, and each eV higher adds the charge × 1 eV, so a negative energy needn't mean that the metal dissolves. A charge is the whole cell's, and needn't be the guest's oxidation state. Its images are corrected by Kumagai and Oba's scheme. Charges from −1 to +3 were tried. A learned potential relaxed over 100 starts in a cell, in its voids and its bonds, and at each charge r²SCAN relaxed the lowest few and some others. The guest replaces no atom, so a slow reaction with the film could end lower. A charge has values only if r²SCAN leaves no loose electron, hole or spin in the film in at least half of the cells, though the film's own bonds may take up or give a pair of electrons. A level under 0 or over the gap lies in a band. Two of the film's atoms count as bonded up to 0.33 Å over their covalent radii's sum, unless both are Si, Ge, B or P and they share two or more N, O or C neighbours. A bond is listed as broken or made only if their distance also changes by over 0.5 Å, and a metal's contacts with metals, Si or Ge aren't listed.", "stablest_charge_at_mid-gap": {"r²SCAN": "+3", "r²SCAN+rVV10": "+3", "PBEsol": "+3", "HSE06": "+3", "DD-PBE0": "+3"}, "references'_moments_μB": {"the_free_atom": 4.0, "an_atom_of_its_crystal": {"r²SCAN": 2.6, "r²SCAN+rVV10": 2.6, "PBEsol": 2.1}}, "methods_agree_on": {"the_sign_from_its_crystal": true, "the_sign_from_the_free_atom": true}, "charges_with_no_value": {"−1": "In r²SCAN an electron lies in the film, away from the guest, in most or all of the cells.", "0": "In r²SCAN an electron lies in the film, away from the guest, in most or all of the cells.", "+1": "In r²SCAN an electron lies in the film, away from the guest, in most or all of the cells.", "+2": "In r²SCAN an electron lies in the film, away from the guest, in most or all of the cells."}, "run_times": ["the guest's starting places, by geometry alone, 2 runs: 5 s each on 4 vCPUs (AMD EPYC 9755).", "relaxations with a learned potential, and not DFT, 20 runs (106 atoms): 6 to 16 s each on one shared H100.", "relaxations at each charge, in r²SCAN at the searches' cutoff, in our DFT code, 2 runs (106 atoms): 158 to 178 s each on one H100.", "single points in r²SCAN, then r²SCAN+rVV10, then PBEsol, with the search for lower states, in our DFT code, 4 runs (105 to 106 atoms): 98 to 314 s each on 8 vCPUs (AMD EPYC, AMD EPYC 9755).", "single points in HSE06, then DD-PBE0, with the search for lower states, in our DFT code, 2 runs (105 atoms): 24 to 28 s each on one H200.", "relaxations of the film with the guest taken out, in r²SCAN at the searches' cutoff, in our DFT code, 2 runs (105 atoms): 111 to 118 s each on 4 vCPUs (AMD EPYC 9755).", "single points in HSE06, then DD-PBE0, with the search for lower states, in our DFT code, 2 runs (106 atoms): 31 to 33 s each on one H100.", "the free atom in r²SCAN, in our DFT code (1 atoms): 56 s on 8 vCPUs (AMD EPYC).", "the free atom in r²SCAN+rVV10, in our DFT code (1 atoms): 90 s on 8 vCPUs (AMD EPYC).", "the free atom in PBEsol, in our DFT code (1 atoms): 75 s on 8 vCPUs (AMD EPYC).", "the free atom in HSE06, in our DFT code (1 atoms): 60 s on 8 vCPUs (AMD EPYC).", "the free atom in DD-PBE0, in our DFT code (1 atoms): 337 s on 8 vCPUs (Intel Xeon).", "the guest's own crystal, relaxed in r²SCAN, in our DFT code (1 atoms): 8 s on 8 vCPUs (AMD EPYC).", "the guest's own crystal, relaxed in r²SCAN+rVV10, in our DFT code (1 atoms): 10 s on 8 vCPUs (AMD EPYC).", "the guest's own crystal, relaxed in PBEsol, in our DFT code (1 atoms): 7 s on 8 vCPUs (AMD EPYC)."]}